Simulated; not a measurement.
{"formula": "Ba2MgScSe5", "space_group": "Cmc2_1", "property": "electric field gradients and quadrupole couplings", "method": {"name": "r²SCAN+rVV10", "program": "dft", "known_error": "In our tests on 74 crystals, 83 quadrupole couplings of various elements lay typically 10% from the measured ones, and within 25% four times in five, though small ones can be far off."}, "notes": ["The gradients are for atoms at rest. Vzz is the tensor's principal value of largest size. A coupling is the size of eQVzz/h, for the isotope's tabulated quadrupole moment Q (Stone, IAEA, INDC(NDS)-0833, 2021). A site's number counts its element's sites in the structure's order."], "caution": "Some of these results are doubtful; see the notes after them.", "structure": {"cell": {"a": 4.264, "b": 18.18, "c": 13.02}, "sites": [["Ba", "4a", 0, 0.1123, 0], ["Ba", "4a", 0, 0.1329, 0.3775], ["Mg", "4a", 0, 0.4469, 0.2382], ["Sc", "4a", 0, 0.2077, 0.6738], ["Se", "4a", 0, 0.0579, 0.6343], ["Se", "4a", 0, 0.29, 0.04], ["Se", "4a", 0, 0.3099, 0.3124], ["Se", "4a", 0, 0.3521, 0.6843], ["Se", "4a", 0, 0.495, 0.9124]], "relaxed_in": "r²SCAN+rVV10", "starting_structure": "a calculated one from the Alexandria database"}, "values": {"sites": {"Ba1": {"Vzz_1e21_V_per_m2": -6.53, "asymmetry": 0.96, "isotope": "137Ba", "quadrupole_coupling_size_MHz": 37.3, "highest_NQR_line_MHz": 21.3}, "Ba2": {"Vzz_1e21_V_per_m2": 4.03, "asymmetry": 0.08, "isotope": "137Ba", "quadrupole_coupling_size_MHz": 23.0, "highest_NQR_line_MHz": 11.5}, "Mg": {"Vzz_1e21_V_per_m2": 1.77, "asymmetry": 0.14, "isotope": "25Mg", "quadrupole_coupling_size_MHz": 8.49, "highest_NQR_line_MHz": 2.54}, "Sc": {"Vzz_1e21_V_per_m2": 1.96, "asymmetry": 0.92, "Vzz_axis": "at 85° to its shortest bond (to Se)", "isotope": "45Sc", "quadrupole_coupling_size_MHz": 10.4, "highest_NQR_line_MHz": 2.03}, "Se1": {"Vzz_1e21_V_per_m2": 5.71, "asymmetry": 0.91}, "Se2": {"Vzz_1e21_V_per_m2": 5.79, "asymmetry": 0.46}, "Se3": {"Vzz_1e21_V_per_m2": -2.65, "asymmetry": 0.86}, "Se4": {"Vzz_1e21_V_per_m2": 6.73, "asymmetry": 0.41}, "Se5": {"Vzz_1e21_V_per_m2": 8.05, "asymmetry": 0.51}}}, "ground_state": {"method": "r²SCAN+rVV10", "program": "dft", "energy_above_hull_meV_per_atom": 103, "magnetic_order": "none"}, "notes_on_the_results": {"notes": ["At Ba1, Ba2, Mg, Se1, Se2, Se3, Se4 and Se5, a coarser mesh of k-points may change the gradient by up to a quarter, or by 0.04 × 10²¹ V/m² where it is small.", "Where the asymmetry is near 1, Vzz's sign and axis say little."]}, "run_times": {"this_property": ["r²SCAN+rVV10 single point with electric field gradients, 2 runs (18 atoms): 45 s (180 k-points) and 51 s (432 k-points) on 16 vCPUs (AMD EPYC)."]}}